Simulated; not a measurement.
{"formula": "Sr3EuRhO6", "space_group": "R-3c", "property": "Bader charges", "method": {"name": "r²SCAN, with Bader's analysis of the density", "program": "our DFT code", "known_error": "In our tests on over 100 crystals, our DFT code's and VASP's mean charges of an element differed by 0.01 e in the median, and by about 0.3 e at most, in perchlorates, where our DFT code's match a calculation with all the electrons."}, "notes": ["A Bader charge is not an oxidation state: in a salt it's usually smaller, and in an alloy it also counts how the atoms share the space.", "Our own script averages the atoms' charges, and gives any maximum of the density on a bond between two like atoms of a non-metal or metalloid to those atoms.", "The remaining notes are on the crystal's structure and ground state.", "r²SCAN puts Eu's filled 4f levels too high, which narrows the gap of a compound of divalent Eu or closes it, and its volume can be 5% too small. It also binds trivalent Eu too weakly, by about 0.6 eV for each Eu atom beyond its usual error, in our test against measurement.", "Beside the open 4f shell of trivalent Ce, Eu or Yb, the gap in r²SCAN usually opens at the 4f levels, and was 4 to 8 times too narrow in our tests on five oxides.", "r²SCAN can choose the wrong magnetic order, or give one to a crystal that really has none."], "caution": "The crystal's structure or ground state is in some doubt; see the notes after the results.", "values": {"mean_charges_e": {"Sr": 1.58, "Eu": 1.85, "Rh": 1.23, "O": -1.31}, "mean_basin_volumes_Å3": {"Sr": 16.3, "Eu": 15.9, "Rh": 11.4, "O": 13.8}}, "structure": {"cell": {"a": 9.801, "c": 11.447}, "sites": [["Sr", "18e", 0.3695, 0, 0.25], ["Eu", "6a", 0, 0, 0.25], ["Rh", "6b", 0, 0, 0], ["O", "36f", 0.0247, 0.1819, 0.392]], "relaxed_in": "r²SCAN", "starting_structure": "a calculated one from the Materials Project"}, "ground_state": {"method": "r²SCAN", "program": "our DFT code", "energy_above_hull_meV_per_atom": 0, "magnetic_order": "antiferromagnetic"}, "notes_on_the_results": {"notes": ["The remaining notes are on the crystal's structure and ground state.", "Its Eu has a moment of about 6 μB, which marks it as trivalent, or nearly so. The real trivalent ion has no moment in its ground state, since its orbital moment, which is left out here, cancels its spin. r²SCAN also puts its one empty majority-spin 4f level at or just above the Fermi level, which closes any real gap or makes it far too narrow."]}, "run_times": {"this_property": ["Our DFT code, r²SCAN single point with Bader charges (22 atoms, 128 k-points, spin-polarised): 45 s on 16 vCPUs (AMD EPYC)."]}}